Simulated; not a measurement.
{"formula": "LaPtAl2Ge", "space_group": "I4mm", "property": "relaxed structure and formation energy", "method": {"name": "r²SCAN", "program": "dft", "known_error": "On alloys and other crystals with few anions or none in our tests, it missed measured formation enthalpies by 0.05 eV per atom and volumes by 1.5% on average. Its competing phases and elements may have used one too. Put on one zero, their energies agreed within 0.13 meV per atom in nine of ten, but about one magnetic run in fifty ended in another state."}, "notes": ["A learned potential took the relaxation's first steps, and DFT finished it. No distortion of lower symmetry was looked for, except any that an order of spins or orbitals brings, so the crystal may be unstable against one.", "The values with spin–orbit coupling rest on a further run, with no atom moved. All the others leave it out.", "The hull is built from a list of measured and predicted phases of these elements, in the same method. Most of those were relaxed by a learned potential and then loosely by DFT, which in a few left the potential's cell as it was.", "In our tests the cohesive energies of 22 transition metals missed by 0.4 eV per atom on average, and a compound carries its elements' errors in proportion.", "The states at the Fermi level are averaged over about 0.1 eV.", "The formation energy is relative to double hcp La, fcc Pt, fcc Al and diamond Ge.", "Our list of phases has no other structure of this formula, so none was compared."], "structure": {"cell": {"a": 4.304, "c": 10.809}, "sites": [["La", "2a", 0, 0, 0], ["Pt", "2a", 0, 0, 0.3476], ["Al", "4b", 0, 0.5, 0.2389], ["Ge", "2a", 0, 0, 0.579]], "relaxed_in": "r²SCAN", "before_relaxation": {"source": "a calculated one from the Open Quantum Materials Database", "space_group": "I4mm", "cell": {"a": 4.318, "c": 10.806}, "sites": [["La", "2a", 0, 0, 0], ["Pt", "2a", 0, 0, 0.3497], ["Al", "4b", 0, 0.5, 0.2394], ["Ge", "2a", 0, 0, 0.5814]]}}, "values": {"formation_energy_eV_per_atom": -1.044, "energy_above_hull_meV_per_atom": 0, "cohesive_energy_eV_per_atom": 5.18, "band_gap_eV": 0.0, "states_at_fermi_level_per_eV_per_atom": 0.25, "unenhanced_sommerfeld_coefficient_mJ_per_K2_per_mol_of_atoms": 0.59, "density_g_per_cm3": 7.64, "volume_Å3_per_atom": 20.03, "magnetic_order": "none", "formation_energy_with_spin_orbit_eV_per_atom": -1.041, "band_gap_with_spin_orbit_eV": 0.0, "states_at_fermi_level_with_spin_orbit_per_eV_per_atom": 0.26, "dimensions_of_bonding": 3, "is_polar": true, "nearest_neighbours_Å": {"Pt–Al": 2.45, "Pt–Ge": 2.5, "La–Ge": 3.16}, "neighbours": {"La": "4 Ge at 3.16 Å, 8 Al (4 at 3.36 and 4 at 3.55 Å) and 4 Pt at 3.46 Å", "Pt": "4 Al at 2.45 Å, 1 Ge at 2.50 Å and 4 La at 3.46 Å", "Al": "2 Pt at 2.45 Å (123° apart), 2 Ge at 2.76 Å, 4 Al at 3.04 Å and 4 La (2 at 3.36 and 2 at 3.55 Å) [distorted cuboctahedron]", "Ge": "1 Pt at 2.50 Å, 4 Al at 2.76 Å and 4 La at 3.16 Å"}, "lowest_mixture_of_other_formulas": [{"formula": "La4Pt9Al24", "space_group": "P-1", "share_of_atoms": 0.442, "formation_energy_eV_per_atom": -0.968, "structure_is_by_analogy": true}, {"formula": "LaPtAlGe", "space_group": "Cmcm", "share_of_atoms": 0.263, "formation_energy_eV_per_atom": -1.129, "structure_is_by_analogy": true}, {"formula": "La3Ge5", "space_group": "Fdd2", "share_of_atoms": 0.215, "formation_energy_eV_per_atom": -0.855, "structure_is_from": "the Materials Project"}, {"formula": "La2Pt9Al16", "space_group": "Immm", "share_of_atoms": 0.081, "formation_energy_eV_per_atom": -1.076, "structure_is_by_analogy": true}], "energy_above_that_mixture_meV_per_atom": -50}, "notes_on_the_results": {"notes": ["The relaxed crystal is itself among the listed phases, one from OQMD.", "No lower state came from starting with parallel or opposed spins."]}, "run_times": {"relaxation_and_ground_state": ["The learned potential PET-MAD, first guess at the structure, which DFT may not use (5 atoms): 13 s on 4 vCPUs (AMD EPYC).", "r²SCAN single point, 10 runs: from 8 s (5 atoms, 392 k-points, light settings) to 32 s (10 atoms, 200 k-points, spin-polarised, light settings) on 4 vCPUs (AMD EPYC), summing to 2.4 min.", "r²SCAN single point (10 atoms, 256 k-points, spin-polarised, light settings): 16 s on 16 vCPUs (AMD EPYC).", "r²SCAN relaxation (5 atoms, 400 k-points, 6 steps): 19 s on 4 vCPUs (AMD EPYC).", "r²SCAN single point with band energies (5 atoms, 512 k-points, bands at 199 k-points): 21 s on 4 vCPUs (AMD EPYC).", "r²SCAN single point with density of states (5 atoms, 243 k-points, 1,944-point k-mesh for the density of states): 13 s on 4 vCPUs (AMD EPYC).", "r²SCAN+SOC single point with density of states (5 atoms, 243 k-points, 1,944-point k-mesh for the density of states): 16 s on 16 vCPUs (AMD EPYC).", "Together these used 23 vCPU-minutes."]}}